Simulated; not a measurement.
{"material": "VNi₂Ga on SiGe(001)", "family": "metallic compounds on silicon and germanium", "design": {"semiconductor": "SiGe", "face": "(001)", "contact": "VNi2Ga"}, "name": "VNi₂Ga on SiGe(001)", "semiconductor": "SiGe", "semiconductor_face": "(001)", "contact": "VNi2Ga", "contact_structure": "relaxed from COD 1522462", "contact_space_group": "Fm-3m", "spin": "none, so any magnetic order is left out", "terminating_element": null, "segregated_element": null, "method": "Periodic cells of alternating semiconductor and contact, each with two interfaces and its own orientation of the contact, which takes the strain. The learned potential PET-MAD chose each cell's endings and arrangement. Our DFT code then relaxed all but the semiconductor's middle in r²SCAN (PAW, 480 eV). A barrier joins r²SCAN's Fermi level to the bulk's HSE06 band edges through the electrostatic potential in that middle, with spin–orbit coupling in the valence edge. It and the interface energy are means of the cell's two interfaces. The interface energy is against the bulk semiconductor and the strained contact, whose strain energy is the learned potential's, at the chemical potentials given, which are in the middle of any range that is left free, and against the pure element for any added atoms. That with no reservoir has each cell at the potentials that favour it least, of those that the two crystals allow. A relaxation has settled once its forces are under 0.12 eV/Å and the next step promises under 0.03 eV, or once they are under 0.35 eV/Å and two steps have gained under 0.03 eV.", "check_against_measurements": {"summary": "This method failed its comparison with measurements on such contacts. Against published barriers of 12 compound contacts on Si and Ge, half of them sputtered nitrides and most with one reading, it was 0.30 eV off (root mean square). The difference between two contacts was 0.36 eV off, which is worse than the 0.26 eV of predicting none, and had the right sign in only 7 of 18 pairs that differ by 0.2 eV or more. Three of the nitrides, including the worst miss, had an amorphous layer at the interface, which the calculation lacks, but it fails without them too. SiGe and interface energies are unchecked. So these values are this method's, and aren't known to be a real contact's.", "properties": {}}, "notes": ["every interface is clean and at 0 K; the search lets the outer 3 to 4 Å of each crystal mix, which for a reactive metal can take up most or all of the contact, as that may be only 11 Å thick", "the search is short and can miss the lowest arrangement, and the barriers have no image lowering or band bending", "the k-mesh is shifted to leave out the zone's centre, so states at a band's very edge aren't sampled; a negative barrier means that the Fermi level lies in the band, and its size is rough", "VASP supplied the band edges' small steps from the k-mesh to the true extrema, and the spin–orbit shift", "SiGe is an ordered crystal, which stands for the alloy with equal parts"], "caution": "Some of these results are doubtful; see the notes after them.", "electron_barrier_eV": 0.61, "hole_barrier_eV": 0.42, "hse06_band_gap_eV": 1.03, "interface_energy_J_per_m2": 0.45, "interface_energy_with_no_reservoir_J_per_m2": 1.04, "values_are": "means over the cells", "cells_without_a_result": 0, "barrier_standard_error_eV": 0.1, "barrier_standard_error_is": "from the 0.14 eV by which such a contact's cells usually scatter", "chemical_potentials_against_the_elements_eV": {"Si": 0.01, "Ge": 0.01, "V": -0.41, "Ni": -0.2, "Ga": -0.41}, "cells": [{"contact_face": "(100)", "contact_strains_percent": [-3.4, -3.4], "area_angstrom2": 61.5, "formula": "Ga16Ge36Ni43Si40V16", "electron_barrier_eV": 0.58, "hole_barrier_eV": 0.46, "interface_energy_J_per_m2": 0.33, "k_mesh": [4, 4, 1], "largest_force_eV_per_angstrom": 0.106, "relaxation_settled": true, "thickest_mixed_layer_angstrom": 0.4, "contact_atoms": 75, "contact_atoms_over_3.6_angstrom_from_the_semiconductors": 48, "structure_from_the_learned_potential": {"lattice_angstrom": [[7.841, 0.0, 0.0], [0.0, 7.841, 0.0], [-0.008, -3.919, 39.741]], "species": ["Ni", "Ni", "Ni", "Ni", "Ni", "Ni", "Ni", "Ni", "Ga", "Ga", "V", "V", "V", "V", "Ga", "Ga", "Ni", "Ni", "Ni", "Ni", "Ni", "Ni", "Ni", "Ni", "Si", "Si", "Si", "Si", "Ni", "Ni", "Ge", "Ge", "Ge", "Ge", "Si", "Si", "Si", "Si", "Ge", "Ge", "Ge", "Ge", "Si", "Si", "Si", "Si", "Ge", "Ge", "Ge", "Ge", "Si", "Si", "Si", "Si", "Ge", "Ge", "Ge", "Ge", "Si", "Si", "Si", "Si", "Ge", "Ge", "Ge", "Ge", "Si", "Si", "Si", "Si", "Ge", "Ge", "Ge", "Ge", "Si", "Si", "Si", "Si", "Ge", "Ge", "Ge", "Ge", "Si", "Si", "Si", "Si", "Ge", "Ge", "Ge", "Ge", "Si", "Si", "Si", "Si", "Ge", "Ge", "Ge", "Ge", "Ni", "Si", "Si", "Si", "Si", "Ni", "Ni", "Ni", "Ni", "Ni", "Ni", "Ni", "Ni", "Ga", "V", "V", "Ga", "V", "V", "Ga", "Ga", "Ni", "Ni", "Ni", "Ni", "Ni", "Ni", "Ni", "Ni", "V", "V", "V", "V", "Ga", "Ga", "Ga", "Ga", "Ni", "Ni", "Ni", "Ni", "Ni", "Ni", "Ni", "Ni", "V", "V", "V", "V", "Ga", "Ga", "Ga", "Ga"], "cartesian_positions_angstrom": [[3.928, 1.955, -16.19], [5.882, 0.024, -16.196], [7.843, 1.955, -16.19], [1.967, 3.893, -16.168], [0.01, 5.883, -16.13], [3.916, 5.883, -16.129], [5.887, 3.894, -16.108], [1.962, 7.842, -16.115], [5.883, 5.902, -14.68], [1.962, 5.862, -14.658], [0.013, 3.86, -14.652], [3.913, 3.86, -14.652], [7.825, 0.053, -14.646], [3.938, 0.053, -14.646], [1.964, 1.934, -14.589], [5.885, 1.926, -14.583], [3.935, 5.924, -13.217], [7.828, 5.925, -13.216], [5.882, 3.928, -13.246], [1.962, 3.896, -13.207], [1.959, 7.776, -13.172], [5.88, 7.784, -13.118], [7.842, 2.007, -12.969], [3.936, 2.007, -12.969], [0.025, 7.854, -11.9], [3.894, 7.854, -11.901], [7.835, 4.049, -11.886], [3.931, 4.049, -11.886], [1.962, 5.633, -11.514], [5.882, 5.6, -11.485], [3.921, 2.048, -10.455], [7.843, 2.048, -10.455], [0.006, 6.068, -10.293], [3.917, 6.068, -10.292], [5.882, 1.964, -9.092], [1.961, 1.97, -9.089], [5.884, 5.855, -8.976], [1.962, 5.857, -8.967], [5.882, 0.03, -7.65], [1.961, 0.035, -7.646], [5.881, 3.873, -7.63], [1.96, 3.875, -7.623], [3.922, 3.916, -6.239], [3.922, 0.008, -6.252], [-0.003, 3.916, -6.239], [-0.001, 0.008, -6.252], [3.921, 5.881, -4.852], [3.921, 1.96, -4.852], [0.0, 5.881, -4.852], [0.0, 1.96, -4.852], [5.881, 1.96, -3.465], [5.881, 5.881, -3.465], [1.96, 1.96, -3.465], [1.96, 5.881, -3.465], [5.881, 3.921, -2.079], [5.881, 0.0, -2.079], [1.96, 3.921, -2.079], [1.96, 0.0, -2.079], [0.0, 0.0, -0.693], [0.0, 3.921, -0.693], [3.921, 0.0, -0.693], [3.921, 3.921, -0.693], [0.0, 1.96, 0.693], [0.0, 5.881, 0.693], [3.921, 1.96, 0.693], [3.921, 5.881, 0.693], [1.96, 5.881, 2.079], [1.96, 1.96, 2.079], [5.881, 5.881, 2.079], [5.881, 1.96, 2.079], [1.96, 0.0, 3.465], [1.96, 3.921, 3.465], [5.881, 0.0, 3.465], [5.881, 3.921, 3.465], [3.921, 3.921, 4.852], [3.921, 0.0, 4.852], [7.841, 3.921, 4.852], [7.841, 0.0, 4.852], [3.925, 5.886, 6.242], [3.925, 1.953, 6.243], [7.836, 5.881, 6.245], [7.836, 1.958, 6.245], [1.96, 1.934, 7.627], [1.96, 5.9, 7.626], [5.878, 1.941, 7.647], [5.878, 5.893, 7.646], [2.018, 3.916, 8.979], [5.864, 3.917, 9.015], [1.946, 7.835, 9.055], [5.877, 7.836, 9.07], [0.042, 3.917, 10.318], [3.907, 7.83, 10.44], [3.92, 3.911, 10.443], [7.838, 7.834, 10.484], [7.739, 2.08, 11.787], [7.735, 5.745, 11.792], [3.861, 1.949, 11.803], [3.858, 5.869, 11.805], [0.384, 7.834, 12.822], [1.91, 1.839, 13.264], [5.827, 2.016, 13.26], [1.909, 5.988, 13.265], [5.824, 5.809, 13.262], [3.876, 2.011, 14.391], [3.874, 5.822, 14.394], [7.796, 2.022, 14.405], [5.978, 7.835, 14.428], [7.795, 5.802, 14.408], [1.896, 3.914, 14.471], [5.832, 3.913, 14.616], [2.018, 7.835, 14.653], [3.993, 7.838, 15.933], [5.865, 1.933, 15.986], [5.866, 5.899, 15.982], [-0.01, -0.004, 15.951], [1.952, 2.0, 15.993], [1.952, 5.83, 15.993], [3.862, 3.914, 15.981], [7.829, 3.912, 15.996], [1.986, 7.835, 17.393], [5.846, 3.922, 17.447], [7.829, 5.891, 17.501], [5.896, 7.833, 17.533], [7.833, 1.939, 17.508], [3.922, 5.893, 17.503], [3.917, 1.941, 17.509], [1.934, 3.915, 17.563], [7.806, 3.922, 19.024], [7.86, 7.831, 19.027], [3.924, 3.922, 19.024], [3.898, 7.832, 19.026], [5.875, 5.863, 19.026], [5.875, 1.973, 19.009], [1.954, 5.907, 19.01], [1.954, 1.923, 19.007], [7.842, 5.878, 20.554], [7.835, 1.957, 20.528], [3.909, 5.878, 20.552], [3.916, 1.957, 20.528], [1.948, 3.912, 20.485], [1.96, 7.842, 20.587], [5.87, 3.91, 20.58], [5.882, 7.852, 20.503], [5.873, 1.944, 22.064], [5.874, 5.898, 22.042], [1.953, 1.969, 22.058], [1.953, 5.862, 22.052], [3.893, 3.904, 22.062], [3.932, 7.853, 22.074], [7.852, 3.904, 22.062], [7.824, 7.853, 22.074]]}, "structure_relaxed_in_r2scan": {"lattice_angstrom": [[7.841, 0.0, 0.0], [0.0, 7.841, 0.0], [-0.01, -3.921, 39.758]], "species": ["Ni", "Ni", "Ni", "Ni", "Ni", "Ni", "Ni", "Ni", "Ga", "Ga", "V", "V", "V", "V", "Ga", "Ga", "Ni", "Ni", "Ni", "Ni", "Ni", "Ni", "Ni", "Ni", "Si", "Si", "Si", "Si", "Ni", "Ni", "Ge", "Ge", "Ge", "Ge", "Si", "Si", "Si", "Si", "Ge", "Ge", "Ge", "Ge", "Si", "Si", "Si", "Si", "Ge", "Ge", "Ge", "Ge", "Si", "Si", "Si", "Si", "Ge", "Ge", "Ge", "Ge", "Si", "Si", "Si", "Si", "Ge", "Ge", "Ge", "Ge", "Si", "Si", "Si", "Si", "Ge", "Ge", "Ge", "Ge", "Si", "Si", "Si", "Si", "Ge", "Ge", "Ge", "Ge", "Si", "Si", "Si", "Si", "Ge", "Ge", "Ge", "Ge", "Si", "Si", "Si", "Si", "Ge", "Ge", "Ge", "Ge", "Ni", "Si", "Si", "Si", "Si", "Ni", "Ni", "Ni", "Ni", "Ni", "Ni", "Ni", "Ni", "Ga", "V", "V", "Ga", "V", "V", "Ga", "Ga", "Ni", "Ni", "Ni", "Ni", "Ni", "Ni", "Ni", "Ni", "V", "V", "V", "V", "Ga", "Ga", "Ga", "Ga", "Ni", "Ni", "Ni", "Ni", "Ni", "Ni", "Ni", "Ni", "V", "V", "V", "V", "Ga", "Ga", "Ga", "Ga"], "cartesian_positions_angstrom": [[3.926, 1.962, -16.173], [5.877, 0.016, -16.157], [7.845, 1.962, -16.175], [1.97, 3.894, -16.138], [0.006, 5.882, -16.101], [3.92, 5.883, -16.1], [5.889, 3.893, -16.102], [1.959, 7.843, -16.106], [5.884, 5.888, -14.658], [1.962, 5.861, -14.646], [0.005, 3.87, -14.636], [3.926, 3.871, -14.636], [7.837, 0.049, -14.659], [3.926, 0.048, -14.659], [1.963, 1.931, -14.579], [5.884, 1.919, -14.571], [3.93, 5.957, -13.216], [7.835, 5.957, -13.215], [5.886, 3.888, -13.26], [1.965, 3.874, -13.234], [1.961, 7.791, -13.182], [5.882, 7.793, -13.136], [7.842, 2.018, -12.933], [3.925, 2.018, -12.933], [0.02, 7.875, -11.908], [3.901, 7.875, -11.908], [7.844, 4.071, -11.866], [3.928, 4.071, -11.866], [1.964, 5.576, -11.49], [5.884, 5.553, -11.477], [3.923, 2.09, -10.453], [7.846, 2.09, -10.452], [0.002, 6.166, -10.284], [3.926, 6.166, -10.284], [5.884, 1.955, -9.086], [1.964, 1.958, -9.084], [5.885, 5.83, -8.978], [1.964, 5.831, -8.981], [5.883, 0.015, -7.656], [1.962, 0.015, -7.658], [5.883, 3.862, -7.627], [1.962, 3.865, -7.627], [3.922, 3.918, -6.239], [3.922, 0.002, -6.256], [0.001, 3.918, -6.239], [0.002, 0.002, -6.256], [3.921, 5.881, -4.852], [3.921, 1.96, -4.852], [0.0, 5.881, -4.852], [0.0, 1.96, -4.852], [5.881, 1.96, -3.465], [5.881, 5.881, -3.465], [1.96, 1.96, -3.465], [1.96, 5.881, -3.465], [5.881, 3.921, -2.079], [5.881, 0.0, -2.079], [1.96, 3.921, -2.079], [1.96, 0.0, -2.079], [0.0, 0.0, -0.693], [0.0, 3.921, -0.693], [3.921, 0.0, -0.693], [3.921, 3.921, -0.693], [0.0, 1.96, 0.693], [0.0, 5.881, 0.693], [3.921, 1.96, 0.693], [3.921, 5.881, 0.693], [1.96, 5.881, 2.079], [1.96, 1.96, 2.079], [5.881, 5.881, 2.079], [5.881, 1.96, 2.079], [1.96, 0.0, 3.465], [1.96, 3.921, 3.465], [5.881, 0.0, 3.465], [5.881, 3.921, 3.465], [3.921, 3.921, 4.852], [3.921, 0.0, 4.852], [7.841, 3.921, 4.852], [7.841, 0.0, 4.852], [3.923, 5.886, 6.246], [3.923, 1.954, 6.246], [7.837, 5.881, 6.247], [7.837, 1.959, 6.248], [1.96, 1.939, 7.634], [1.96, 5.899, 7.633], [5.88, 1.945, 7.647], [5.88, 5.892, 7.647], [2.015, 3.919, 8.988], [5.867, 3.918, 9.02], [1.946, 7.838, 9.06], [5.876, 7.838, 9.068], [0.043, 3.918, 10.326], [3.908, 7.837, 10.442], [3.924, 3.917, 10.442], [7.837, 7.837, 10.478], [7.719, 2.063, 11.782], [7.717, 5.769, 11.784], [3.844, 1.958, 11.808], [3.844, 5.874, 11.811], [0.368, 7.835, 12.882], [1.898, 1.825, 13.252], [5.833, 2.01, 13.257], [1.897, 6.005, 13.254], [5.834, 5.824, 13.26], [3.878, 2.005, 14.362], [3.878, 5.829, 14.367], [7.782, 2.027, 14.432], [6.017, 7.84, 14.434], [7.782, 5.806, 14.444], [1.866, 3.913, 14.444], [5.815, 3.915, 14.624], [2.071, 7.838, 14.676], [4.03, 7.841, 15.922], [5.862, 1.95, 15.993], [5.861, 5.884, 15.99], [0.02, -0.001, 15.938], [1.961, 1.996, 15.986], [1.962, 5.836, 15.983], [3.834, 3.914, 15.949], [7.824, 3.913, 15.992], [2.015, 7.834, 17.386], [5.812, 3.92, 17.424], [7.832, 5.892, 17.468], [5.93, 7.837, 17.497], [7.833, 1.939, 17.482], [3.914, 5.882, 17.481], [3.914, 1.951, 17.493], [1.915, 3.917, 17.548], [7.806, 3.924, 19.014], [7.862, 7.83, 19.019], [3.913, 3.924, 19.021], [3.921, 7.831, 19.016], [5.876, 5.865, 19.018], [5.876, 1.974, 19.005], [1.952, 5.906, 19.015], [1.952, 1.924, 19.005], [7.836, 5.878, 20.567], [7.834, 1.957, 20.527], [3.914, 5.88, 20.56], [3.916, 1.956, 20.522], [1.934, 3.908, 20.496], [1.968, 7.84, 20.586], [5.862, 3.911, 20.584], [5.891, 7.848, 20.511], [5.874, 1.947, 22.086], [5.874, 5.886, 22.067], [1.955, 1.962, 22.083], [1.955, 5.866, 22.067], [3.891, 3.9, 22.077], [3.933, 7.858, 22.086], [7.843, 3.899, 22.081], [7.83, 7.858, 22.088]]}}, {"contact_face": "(100)", "contact_strains_percent": [-3.4, -3.4], "area_angstrom2": 76.9, "formula": "Ga20Ge42Ni53Si45V20", "electron_barrier_eV": 0.65, "hole_barrier_eV": 0.38, "interface_energy_J_per_m2": 0.56, "rough_electron_barriers_at_the_semiconductors_upper_and_lower_faces_from_the_field_in_its_middle_eV": [0.56, 0.74], "depth_of_the_deepest_atom_whose_bonding_differs_from_the_bulks_angstrom": 4.2, "k_mesh": [4, 4, 1], "largest_force_eV_per_angstrom": 0.064, "relaxation_settled": true, "thickest_mixed_layer_angstrom": 2.7, "contact_atoms": 93, "contact_atoms_over_3.6_angstrom_from_the_semiconductors": 49, "structure_from_the_learned_potential": {"lattice_angstrom": [[3.921, 7.841, 0.0], [-7.841, 3.921, 0.0], [0.878, -1.353, 37.164]], "species": ["Ni", "Ni", "Ni", "Ni", "Ni", "Ni", "Ni", "Ni", "Ni", "Ni", "Ga", "Ga", "Ga", "V", "Ga", "Ga", "V", "V", "V", "V", "Si", "Ni", "Ni", "Ni", "Ni", "Ge", "Si", "Ni", "Si", "Ni", "Si", "Si", "Ni", "Ni", "Ge", "Ni", "Ni", "Ge", "Ge", "Ni", "Si", "Si", "Si", "Si", "Si", "Ge", "Ge", "Ge", "Ge", "Ge", "Si", "Si", "Si", "Si", "Si", "Ge", "Ge", "Ge", "Ge", "Ge", "Si", "Si", "Si", "Si", "Si", "Ge", "Ge", "Ge", "Ge", "Ge", "Si", "Si", "Si", "Si", "Si", "Ge", "Ge", "Ge", "Ge", "Ge", "Si", "Si", "Si", "Si", "Si", "Ge", "Ge", "Ge", "Ge", "Ge", "Si", "Si", "Si", "Si", "Si", "Ge", "Ge", "Ge", "Ge", "Ge", "Si", "Si", "Si", "Si", "Si", "Ge", "Ge", "Ge", "Ge", "Ge", "Si", "Ge", "Ni", "Si", "Si", "Ge", "Ni", "Si", "Si", "Ni", "Ni", "Ge", "Ni", "Ni", "Ni", "Ni", "Ni", "Ni", "Ni", "Ni", "V", "V", "V", "Ga", "Ga", "Ga", "Ga", "V", "V", "Ga", "Ni", "Ni", "Ni", "Ni", "Ni", "Ni", "Ni", "Ni", "Ni", "Ni", "V", "Ga", "V", "Ga", "V", "Ga", "V", "Ga", "V", "Ga", "Ni", "Ni", "Ni", "Ni", "Ni", "Ni", "Ni", "Ni", "Ni", "Ni", "V", "Ga", "V", "Ga", "V", "Ga", "V", "Ga", "V", "Ga"], "cartesian_positions_angstrom": [[-1.188, 8.377, -15.637], [-4.081, 8.731, -15.672], [-4.769, 3.17, -15.567], [-3.662, 11.456, -15.593], [-1.681, 5.426, -15.537], [1.069, 5.234, -15.526], [1.456, 7.965, -15.513], [-2.087, 2.71, -15.4], [-4.451, 5.848, -15.455], [0.696, 2.314, -15.381], [-5.587, 7.595, -14.177], [-2.566, 9.771, -14.138], [-0.118, 6.723, -14.064], [-2.676, 7.109, -14.074], [-3.229, 4.31, -13.976], [-0.857, 1.213, -13.928], [-0.535, 4.028, -13.934], [2.711, 6.426, -13.925], [-5.986, 4.482, -13.79], [0.019, 9.462, -13.731], [-4.378, 6.081, -12.645], [0.779, 2.457, -12.621], [1.227, 5.188, -12.612], [-4.058, 8.404, -12.461], [-2.093, 2.849, -12.434], [1.43, 7.948, -12.173], [-1.638, 7.812, -11.965], [-7.786, 3.918, -11.848], [-1.707, 10.739, -11.895], [-2.168, 5.488, -11.738], [-0.347, 4.115, -11.34], [2.808, 6.022, -11.054], [-5.55, 5.047, -11.106], [-0.148, 9.261, -10.985], [-3.516, 3.798, -10.756], [0.032, 6.27, -10.618], [-2.816, 9.295, -10.613], [-0.053, 1.873, -10.331], [-3.893, 6.884, -10.263], [2.109, 8.122, -9.954], [-1.716, 5.906, -9.26], [1.556, 5.935, -9.016], [-2.909, 1.983, -8.948], [-5.886, 5.863, -8.971], [-1.42, 9.713, -8.882], [-2.027, 3.958, -7.766], [-1.915, 7.748, -7.63], [1.914, 3.956, -7.653], [-5.824, 3.892, -7.605], [1.938, 7.835, -7.568], [-0.012, 7.824, -6.206], [-3.885, 3.955, -6.23], [-3.919, 7.847, -6.285], [0.021, -0.003, -6.257], [-0.068, 3.903, -6.289], [-3.921, 1.96, -4.852], [-3.921, 5.881, -4.852], [-3.921, 9.802, -4.852], [0.0, 1.96, -4.852], [0.0, 5.881, -4.852], [1.96, 5.881, -3.465], [-1.96, 1.96, -3.465], [-1.96, 5.881, -3.465], [-1.96, 9.802, -3.465], [-5.881, 5.881, -3.465], [1.96, 7.841, -2.079], [-1.96, 3.921, -2.079], [-1.96, 7.841, -2.079], [-5.881, 3.921, -2.079], [1.96, 3.921, -2.079], [-3.921, 7.841, -0.693], [0.0, 0.0, -0.693], [0.0, 3.921, -0.693], [0.0, 7.841, -0.693], [-3.921, 3.921, -0.693], [-3.921, 9.802, 0.693], [0.0, 1.96, 0.693], [0.0, 5.881, 0.693], [-3.921, 1.96, 0.693], [-3.921, 5.881, 0.693], [-1.96, 5.881, 2.079], [-1.96, 9.802, 2.079], [-5.881, 5.881, 2.079], [1.96, 5.881, 2.079], [-1.96, 1.96, 2.079], [-1.96, 7.841, 3.465], [-5.881, 3.921, 3.465], [1.96, 3.921, 3.465], [1.96, 7.841, 3.465], [-1.96, 3.921, 3.465], [0.0, 3.921, 4.852], [0.0, 7.841, 4.852], [-3.921, 3.921, 4.852], [-3.921, 7.841, 4.852], [0.0, 0.0, 4.852], [0.017, 5.888, 6.235], [-3.919, 1.958, 6.244], [-3.935, 5.87, 6.282], [-3.937, 9.807, 6.254], [0.017, 1.954, 6.215], [-1.926, 1.94, 7.601], [-1.963, 9.862, 7.633], [-1.919, 5.862, 7.642], [1.941, 5.834, 7.675], [-5.927, 5.859, 7.683], [-2.082, 7.881, 8.915], [2.173, 7.83, 8.964], [-1.729, 3.88, 8.984], [1.705, 3.887, 9.078], [-5.92, 3.936, 9.141], [-4.047, 7.791, 10.303], [-3.965, 5.164, 10.461], [-0.025, 3.573, 10.578], [-4.045, 11.523, 10.904], [1.122, 8.134, 11.066], [-1.502, 8.711, 11.159], [-1.7, 5.564, 11.33], [-2.218, 3.284, 11.326], [0.54, 5.53, 11.483], [-5.74, 3.683, 11.512], [-3.517, 9.551, 11.815], [-6.68, 5.832, 11.942], [-5.679, 7.995, 11.977], [-1.172, 1.452, 12.258], [-3.713, 1.941, 12.333], [-3.282, 7.16, 12.408], [2.231, 6.703, 12.494], [-0.333, 7.237, 12.638], [-3.582, 4.559, 12.69], [-0.643, 4.011, 12.902], [-3.728, 11.639, 13.785], [-4.924, 6.143, 13.898], [-1.734, 8.659, 13.915], [-4.368, 8.89, 13.944], [-1.969, 5.835, 13.926], [-5.115, 3.357, 14.013], [1.258, 8.21, 14.118], [0.851, 5.393, 14.122], [-2.363, 2.96, 14.152], [0.351, 2.526, 14.348], [-3.568, 4.662, 15.414], [-0.496, 7.032, 15.403], [2.489, 6.58, 15.49], [-3.191, 7.332, 15.441], [-0.86, 4.335, 15.487], [-2.786, 10.086, 15.569], [-0.099, 9.645, 15.608], [-5.809, 7.754, 15.591], [-6.253, 4.882, 15.662], [-1.173, 1.347, 15.731], [0.393, 2.673, 17.078], [0.755, 5.412, 17.0], [-1.984, 5.795, 17.059], [-1.627, 8.465, 17.106], [-4.301, 8.89, 17.1], [-3.919, 11.6, 17.171], [1.118, 8.069, 17.068], [-2.376, 3.084, 17.002], [-5.092, 3.407, 17.098], [-4.669, 6.157, 17.086], [-1.199, 1.525, 18.494], [-3.497, 4.593, 18.626], [-5.922, 7.729, 18.583], [-0.429, 6.875, 18.648], [-2.731, 10.068, 18.651], [-0.79, 4.196, 18.619], [-3.146, 7.291, 18.706], [2.297, 6.498, 18.58], [0.013, 9.709, 18.533], [-6.27, 5.011, 18.557], [0.77, 5.359, 20.139], [1.222, 8.144, 20.033], [-1.542, 8.529, 20.096], [-5.095, 3.423, 20.114], [-3.936, 11.683, 20.109], [0.395, 2.564, 20.166], [-2.35, 2.978, 20.128], [-1.973, 5.718, 20.204], [-4.754, 6.118, 20.142], [-4.363, 8.937, 20.098]]}, "structure_relaxed_in_r2scan": {"lattice_angstrom": [[3.921, 7.841, 0.0], [-7.841, 3.921, 0.0], [0.874, -1.38, 37.181]], "species": ["Ni", "Ni", "Ni", "Ni", "Ni", "Ni", "Ni", "Ni", "Ni", "Ni", "Ga", "Ga", "Ga", "V", "Ga", "Ga", "V", "V", "V", "V", "Si", "Ni", "Ni", "Ni", "Ni", "Ge", "Si", "Ni", "Si", "Ni", "Si", "Si", "Ni", "Ni", "Ge", "Ni", "Ni", "Ge", "Ge", "Ni", "Si", "Si", "Si", "Si", "Si", "Ge", "Ge", "Ge", "Ge", "Ge", "Si", "Si", "Si", "Si", "Si", "Ge", "Ge", "Ge", "Ge", "Ge", "Si", "Si", "Si", "Si", "Si", "Ge", "Ge", "Ge", "Ge", "Ge", "Si", "Si", "Si", "Si", "Si", "Ge", "Ge", "Ge", "Ge", "Ge", "Si", "Si", "Si", "Si", "Si", "Ge", "Ge", "Ge", "Ge", "Ge", "Si", "Si", "Si", "Si", "Si", "Ge", "Ge", "Ge", "Ge", "Ge", "Si", "Si", "Si", "Si", "Si", "Ge", "Ge", "Ge", "Ge", "Ge", "Si", "Ge", "Ni", "Si", "Si", "Ge", "Ni", "Si", "Si", "Ni", "Ni", "Ge", "Ni", "Ni", "Ni", "Ni", "Ni", "Ni", "Ni", "Ni", "V", "V", "V", "Ga", "Ga", "Ga", "Ga", "V", "V", "Ga", "Ni", "Ni", "Ni", "Ni", "Ni", "Ni", "Ni", "Ni", "Ni", "Ni", "V", "Ga", "V", "Ga", "V", "Ga", "V", "Ga", "V", "Ga", "Ni", "Ni", "Ni", "Ni", "Ni", "Ni", "Ni", "Ni", "Ni", "Ni", "V", "Ga", "V", "Ga", "V", "Ga", "V", "Ga", "V", "Ga"], "cartesian_positions_angstrom": [[-1.186, 8.412, -15.673], [-4.102, 8.769, -15.659], [-4.752, 3.175, -15.604], [-3.686, 11.472, -15.587], [-1.657, 5.441, -15.505], [1.073, 5.255, -15.52], [1.472, 7.969, -15.546], [-2.062, 2.724, -15.403], [-4.451, 5.846, -15.43], [0.645, 2.352, -15.372], [-5.59, 7.601, -14.183], [-2.562, 9.784, -14.145], [-0.1, 6.764, -14.083], [-2.665, 7.116, -14.049], [-3.229, 4.294, -13.962], [-0.868, 1.223, -13.915], [-0.544, 4.044, -13.899], [2.699, 6.444, -13.888], [-5.981, 4.509, -13.809], [0.01, 9.472, -13.719], [-4.375, 6.101, -12.642], [0.779, 2.467, -12.615], [1.196, 5.184, -12.636], [-4.061, 8.416, -12.442], [-2.045, 2.859, -12.404], [1.394, 7.965, -12.136], [-1.61, 7.823, -11.952], [-7.772, 3.908, -11.852], [-1.71, 10.738, -11.911], [-2.178, 5.5, -11.626], [-0.332, 4.121, -11.296], [2.783, 6.029, -11.083], [-5.561, 5.062, -11.119], [-0.16, 9.291, -10.939], [-3.537, 3.785, -10.79], [0.04, 6.288, -10.61], [-2.829, 9.322, -10.596], [-0.038, 1.861, -10.331], [-3.888, 6.926, -10.271], [2.113, 8.082, -9.925], [-1.719, 5.906, -9.245], [1.563, 5.924, -9.011], [-2.926, 1.94, -8.895], [-5.859, 5.853, -8.97], [-1.417, 9.707, -8.854], [-2.049, 3.952, -7.776], [-1.924, 7.738, -7.622], [1.916, 3.946, -7.651], [-5.821, 3.894, -7.601], [1.944, 7.81, -7.55], [-0.017, 7.82, -6.195], [-3.893, 3.952, -6.22], [-3.927, 7.847, -6.273], [0.031, -0.002, -6.246], [-0.074, 3.901, -6.289], [-3.921, 1.96, -4.852], [-3.921, 5.881, -4.852], [-3.921, 9.802, -4.852], [0.0, 1.96, -4.852], [0.0, 5.881, -4.852], [1.96, 5.881, -3.465], [-1.96, 1.96, -3.465], [-1.96, 5.881, -3.465], [-1.96, 9.802, -3.465], [-5.881, 5.881, -3.465], [1.96, 7.841, -2.079], [-1.96, 3.921, -2.079], [-1.96, 7.841, -2.079], [-5.881, 3.921, -2.079], [1.96, 3.921, -2.079], [-3.921, 7.841, -0.693], [0.0, 0.0, -0.693], [0.0, 3.921, -0.693], [0.0, 7.841, -0.693], [-3.921, 3.921, -0.693], [-3.921, 9.802, 0.693], [0.0, 1.96, 0.693], [0.0, 5.881, 0.693], [-3.921, 1.96, 0.693], [-3.921, 5.881, 0.693], [-1.96, 5.881, 2.079], [-1.96, 9.802, 2.079], [-5.881, 5.881, 2.079], [1.96, 5.881, 2.079], [-1.96, 1.96, 2.079], [-1.96, 7.841, 3.465], [-5.881, 3.921, 3.465], [1.96, 3.921, 3.465], [1.96, 7.841, 3.465], [-1.96, 3.921, 3.465], [0.0, 3.921, 4.852], [0.0, 7.841, 4.852], [-3.921, 3.921, 4.852], [-3.921, 7.841, 4.852], [0.0, 0.0, 4.852], [0.031, 5.89, 6.223], [-3.915, 1.963, 6.234], [-3.927, 5.875, 6.284], [-3.933, 9.812, 6.248], [0.015, 1.96, 6.219], [-1.936, 1.972, 7.6], [-1.952, 9.876, 7.615], [-1.899, 5.875, 7.624], [1.95, 5.846, 7.67], [-5.924, 5.878, 7.686], [-2.075, 7.891, 8.879], [2.162, 7.856, 8.963], [-1.755, 3.921, 8.997], [1.692, 3.904, 9.079], [-5.924, 3.946, 9.132], [-4.016, 7.793, 10.268], [-3.939, 5.146, 10.42], [-0.046, 3.569, 10.565], [-4.044, 11.517, 10.866], [1.105, 8.146, 11.052], [-1.51, 8.66, 11.141], [-1.718, 5.555, 11.348], [-2.226, 3.272, 11.358], [0.517, 5.518, 11.454], [-5.755, 3.664, 11.499], [-3.517, 9.544, 11.794], [-6.675, 5.843, 11.99], [-5.681, 8.003, 11.874], [-1.161, 1.428, 12.204], [-3.737, 1.93, 12.346], [-3.313, 7.156, 12.391], [2.231, 6.695, 12.42], [-0.322, 7.224, 12.614], [-3.629, 4.553, 12.686], [-0.594, 3.975, 12.891], [-3.792, 11.629, 13.836], [-4.924, 6.141, 13.926], [-1.736, 8.627, 13.901], [-4.374, 8.894, 13.918], [-1.979, 5.83, 13.899], [-5.147, 3.354, 14.012], [1.269, 8.174, 14.099], [0.855, 5.39, 14.096], [-2.363, 2.961, 14.13], [0.354, 2.517, 14.388], [-3.548, 4.647, 15.393], [-0.504, 7.017, 15.389], [2.488, 6.559, 15.528], [-3.183, 7.351, 15.434], [-0.873, 4.344, 15.476], [-2.795, 10.063, 15.568], [-0.097, 9.614, 15.556], [-5.809, 7.791, 15.58], [-6.247, 4.859, 15.688], [-1.199, 1.327, 15.72], [0.394, 2.648, 17.096], [0.74, 5.408, 17.008], [-1.986, 5.792, 17.058], [-1.618, 8.46, 17.116], [-4.298, 8.883, 17.114], [-3.926, 11.595, 17.18], [1.099, 8.077, 17.085], [-2.39, 3.068, 16.997], [-5.075, 3.373, 17.075], [-4.66, 6.152, 17.052], [-1.216, 1.519, 18.498], [-3.521, 4.58, 18.637], [-5.908, 7.697, 18.572], [-0.434, 6.88, 18.69], [-2.702, 10.088, 18.651], [-0.792, 4.191, 18.599], [-3.148, 7.262, 18.712], [2.279, 6.492, 18.589], [0.01, 9.715, 18.608], [-6.245, 5.002, 18.536], [0.76, 5.336, 20.128], [1.236, 8.137, 20.05], [-1.567, 8.517, 20.117], [-5.109, 3.426, 20.164], [-3.93, 11.675, 20.12], [0.398, 2.561, 20.162], [-2.328, 2.994, 20.144], [-1.984, 5.702, 20.232], [-4.752, 6.107, 20.158], [-4.364, 8.926, 20.086]]}}], "notes_on_the_results": {"notes": ["in 1 of its 2 cells the two crystals have mixed, so the interface isn't abrupt: the barrier there is that of the mixed layer found, and not of the contact's own crystal and face, and the interface energy includes the heat of that reaction, as far as this thin cell and short search let it go", "the search could add or remove atoms at the chemical potentials given, as if from a reservoir, and the interface energy includes what that gained; had the two crystals been their only source, with pure elements left over, the same cells would give 1.04 J/m², or less if those elements reacted in turn"]}, "run_times": ["structure search with the learned potential PET-MAD, 5 runs (151 to 232 atoms): 468 to 1,179 s each on 16 vCPUs (AMD EPYC, Intel Xeon).", "r²SCAN relaxation in our DFT code, 2 runs (151 to 180 atoms): 163 to 254 s each on 16 vCPUs (AMD EPYC).", "r²SCAN single point in our DFT code (151 atoms): 3,848 s on 16 vCPUs (AMD EPYC).", "r²SCAN single point in our DFT code (180 atoms): 198 s on 60 vCPUs (AMD EPYC)."]}